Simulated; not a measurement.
{"formula": "TlAgS", "space_group": "Pnma", "property": "electric field gradients and quadrupole couplings", "method": {"name": "r²SCAN", "program": "dft", "known_error": "In our tests on 74 crystals, 83 quadrupole couplings of various elements lay typically 10% from the measured ones, and within 25% four times in five, though small ones can be far off."}, "notes": ["The gradients are for atoms at rest. Vzz is the tensor's principal value of largest size. A coupling is the size of eQVzz/h, for the isotope's tabulated quadrupole moment Q (Stone, IAEA, INDC(NDS)-0833, 2021).", "Spin–orbit coupling is left out, which can move the gradients at and beside Tl. In our tests it moved some heavy elements' by next to nothing, and Bi's in Bi₂Se₃ by over half.", "We haven't compared a gradient at Tl with measurement, so the known error doesn't cover it.", "The remaining notes are on the crystal's structure and ground state.", "r²SCAN puts Cu's and Ag's filled d levels too high, so such a compound's gap is typically 0.6 to 1.1 eV too narrow, and can close."], "caution": "The crystal's structure or ground state is in some doubt; see the notes after the results.", "values": {"sites": {"Tl": {"Vzz_1e21_V_per_m2": -4.86, "asymmetry": 0.06}, "Ag": {"Vzz_1e21_V_per_m2": 17.8, "asymmetry": 0.04}, "S": {"Vzz_1e21_V_per_m2": -5.16, "asymmetry": 0.3, "Vzz_axis": "at 79° to its shortest bond (to Ag)", "isotope": "33S", "quadrupole_coupling_size_MHz": 8.66, "highest_NQR_line_MHz": 4.39}}}, "structure": {"cell": {"a": 9.235, "b": 4.4, "c": 7.181}, "sites": [["Tl", "4c", -0.0011, 0.25, 0.2279], ["Ag", "4c", 0.2349, 0.25, 0.5721], ["S", "4c", 0.3053, 0.25, 0.9105]], "relaxed_in": "r²SCAN", "starting_structure": "a calculated one from the Materials Project"}, "ground_state": {"method": "r²SCAN", "program": "dft", "energy_above_hull_meV_per_atom": 13, "magnetic_order": "none"}, "notes_on_the_results": {"notes": ["By Löwdin's projections, S's p orbital along the axis of Vzz holds 1.65 electrons, and the two across it 1.57 each on average. These counts move charge from anions to cations, so they compare only between sites with like neighbours, and to about 0.03 electron. In our tests an imbalance of under 0.2 electron followed the gradient poorly.", "The remaining notes are on the crystal's structure and ground state.", "The crystal's relaxation moved far from the starting structure."]}, "run_times": {"this_property": ["r²SCAN single point with electric field gradients (12 atoms, 144 k-points): 21 s on 4 vCPUs (AMD EPYC).", "r²SCAN single point (12 atoms, 144 k-points): 23 s on 4 vCPUs (AMD EPYC).", "Together these used 2.9 vCPU-minutes."]}}